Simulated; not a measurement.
{"formula": "Sr2CaF7", "space_group": "C2/m", "property": "lattice thermal conductivity", "of": {"temperature_K": 300}, "method": {"name": "harmonic phonons by finite displacements in r²SCAN", "program": "Our DFT code for the forces and phonopy 4.13 for the interpolation, with our own scripts for the force constants and sums", "known_error": "In our tests of r²SCAN, 11 of 136 crystals with a measured structure had an imaginary mode, and in 7 crystals whose lowest mode was at 20i to 73i cm⁻¹, VASP's lay within 9 cm⁻¹ of it."}, "notes": ["Wavevectors q are in the reciprocal axes of the conventional cell.", "The remaining notes are on the crystal's structure and ground state.", "Where the moments lie on non-metals, the gap in r²SCAN can be far narrower than a hybrid functional's.", "r²SCAN can choose the wrong magnetic order, or give one to a crystal that really has none."], "caution": "Some of these results are doubtful; see the notes after them.", "structure": {"cell": {"a": 7.019, "b": 4.021, "c": 9.998, "beta": 92.13}, "sites": [["Sr", "4i", 0.3182, 0, 0.6769], ["Ca", "2a", 0, 0, 0], ["F", "2c", 0, 0, 0.5], ["F", "4i", 0.0111, 0, 0.2298], ["F", "4i", 0.3297, 0, 0.927], ["F", "4i", 0.3533, 0, 0.4076]], "relaxed_in": "r²SCAN", "starting_structure": "a calculated one from the Alexandria database"}, "values": {"conductivity_W_per_m_K": null}, "ground_state": {"method": "r²SCAN", "program": "our DFT code", "energy_above_hull_meV_per_atom": 65, "magnetic_order": "ferromagnetic", "kind_of_order_is_decided_in_this_method": false}, "notes_on_the_results": {"notes": ["No conductivity was calculated, since the Boltzmann equation needs every phonon to be real.", "With so small a gap the electrons are smeared by 0.15 eV, as a metal's are, which can put some of them across it.", "There are imaginary modes at 6 of the 6 wavevectors that were calculated. The lowest calculated mode is 436i cm⁻¹ at q = (1, 0, 1/2). It has 99% of its kinetic energy on F, and moves the atoms mostly along b. F moves furthest. So the crystal, as calculated, would distort at 0 K.", "In a magnet with a gap, an imaginary mode of over half the spectrum's highest frequency may mean that the electrons' calculated state is itself unstable, or nearly so, to another order of charges or orbitals. Its size may then be far off, and it needn't show that the real crystal distorts.", "The remaining notes are on the crystal's structure and ground state.", "The crystal's relaxation began in space group R-3m with 10 atoms in the primitive cell, and didn't keep that symmetry.", "The magnetic order is undecided, since the lowest states are too close to rank with confidence."]}, "run_times": {"this_property": ["Our DFT code, r²SCAN single point, 90 runs (spin-polarised): from 14 s (10 atoms, 432 k-points) to 2.4 min (20 atoms, 216 k-points) on 16 vCPUs, summing to 79 min.", "phonopy, phonon spectrum and thermal properties from given force constants (10 atoms): 2 s on 4 vCPUs (AMD EPYC).", "phonopy, phonon density of states from given force constants (10 atoms): 2 s on 4 vCPUs (AMD EPYC).", "Together these used 21 vCPU-hours."]}}